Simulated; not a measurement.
{"formula": "Rb2NaTlBr4", "space_group": "P2/m", "property": "orbital make-up of the electronic states", "method": {"name": "r²SCAN+rVV10, with Löwdin's projections of the states", "program": "our DFT code", "known_error": "In our tests on 61 crystals, our DFT code and VASP agreed within 0.05 eV on a centre and 1 point on a share nine times in ten, but another choice of orbitals often changes a share by 10 to 60% of itself, and typically moves a centre by 0.1 eV, or by 0.3 for an early metal's d and 0.7 for a metal's p."}, "notes": ["Our DFT code projects the states on free atoms' orbitals, made orthogonal by Löwdin's method, and our own script averages over energy, so counts and shares are approximate.", "A shell's centre is the mean energy of the middle 80% of its filled states, over all its element's atoms, and its marks are the means around their 10% and 90% points. Its count includes its share of the bonds, so a formally empty shell has one too.", "Energies are from the valence-band top, and states are counted down to −17 eV. A shell may have gaps between its marks, so its centre is a mean and needn't be a level. Weight in a distant band can pull a mark far out, and the centre too.", "The shares of the highest filled and the lowest empty state are means over any states that are degenerate with them. Those within 0.3 eV can differ, since a flatter band nearby can outweigh that state.", "The rest of the states lies in shells that aren't named, such as most elements' outer s, or in no orbital, as between the atoms. Most metals' empty p shells aren't projected on, so their neighbours' counts and shares take in part of that weight.", "These states are calculated without spin–orbit coupling, which would split Br 4p, Rb 4p and Tl 6p.", "The remaining notes are on the crystal's structure and ground state.", "Without spin–orbit coupling, the gap in r²SCAN+rVV10 of a halide of Tl or Pb is typically about 10% too narrow.", "With spin–orbit coupling a gap in r²SCAN+rVV10 is usually too narrow, so it needn't be nearer the real one than the gap without."], "structure": {"cell": {"a": 8.007, "b": 4.625, "c": 8.117, "beta": 109.11}, "sites": [["Rb", "1a", 0, 0, 0], ["Rb", "1f", 0, 0.5, 0.5], ["Na", "1e", 0.5, 0.5, 0], ["Tl", "1g", 0.5, 0, 0.5], ["Br", "2m", 0.2776, 0, 0.7734], ["Br", "2n", 0.2699, 0.5, 0.2386]], "relaxed_in": "r²SCAN+rVV10", "starting_structure": "a calculated one from the Alexandria database"}, "values": {"filled_shells": {"Rb 4p": {"electrons_per_atom": 6.0, "centre_eV": -9.76, "lower_mark_eV": -10.0, "upper_mark_eV": -9.5}, "Tl 6s": {"electrons_per_atom": 2.0, "centre_eV": -3.28, "lower_mark_eV": -4.3, "upper_mark_eV": -0.1}, "Tl 6p": {"electrons_per_atom": 0.9, "centre_eV": null, "lower_mark_eV": null, "upper_mark_eV": -1.5}, "Br 4p": {"electrons_per_atom": 5.7, "centre_eV": -1.49, "lower_mark_eV": -2.2, "upper_mark_eV": -0.9}}, "shares_within_0.3_eV_of_the_valence_band_top_percent": {"Br 4p": 69, "Tl 6s": 28, "the rest": 3}, "shares_within_0.3_eV_of_the_conduction_band_bottom_percent": {"Tl 6p": 56, "Br 4p": 8, "the rest": 36}, "shares_of_the_highest_filled_state_percent": {"Br 4p": 71, "Tl 6s": 27, "the rest": 2}, "shares_of_the_lowest_empty_state_percent": {"Tl 6p": 55, "Br 4p": 7, "the rest": 38}}, "ground_state": {"method": "r²SCAN+rVV10", "program": "our DFT code", "energy_above_hull_meV_per_atom": 38, "magnetic_order": "none"}, "notes_on_the_results": {"notes": ["Part of Tl 6p lies far down, among the s bands, which pull its lower mark down to −13.7 eV, and can pull its centre too, which comes out at −3.77 eV, so neither is given as a value.", "The highest energy at which Rb 4p holds most of the states is −9.41 eV, and the next band begins 5.00 eV above that."]}, "run_times": {"this_property": ["Our DFT code, r²SCAN+rVV10 single point with density of states (8 atoms, 96 k-points, 768-point k-mesh for the density of states): 24 s on 16 vCPUs (Intel Xeon)."]}}